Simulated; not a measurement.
{"formula": "BPO4", "space_group": "I-4", "property": "relaxed structure and ground state", "method": {"name": "vdW-DF-cx", "program": "VASP 6.6.1", "in_general": "The crystal is relaxed with density functional theory in VASP, a plane-wave PAW code, using vdW-DF-cx, a nonlocal van der Waals functional, with spin. DFT starts from a learned potential's guess (PET-MAD or PET-OMat) where that lies near the starting structure, and from the starting structure too where the guess goes far. A few collinear magnetic orders are tried wherever a moment survives, and the relaxation keeps the starting symmetry unless such an order lowers it. All this is at 0 K, for perfectly ordered crystals, without zero-point energy, spin–orbit coupling or a Hubbard U. VASP gives the energies, forces and stresses, and our own optimiser moves the atoms and the cell, with the stress corrected for the finite cutoff."}, "values": {"volume_Å3_per_atom": 10.46, "density_g_per_cm3": 2.8, "formation_energy_eV_per_atom": -2.361, "band_gap_eV": 7.46, "least_direct_gap_eV": 7.76, "magnetic_order": "none"}, "structure": {"cell": {"a": 4.333, "c": 6.687}, "sites": [["B", "2a", 0, 0, 0], ["P", "2c", 0, 0.5, 0.25], ["O", "8g", 0.1466, 0.2409, 0.1232]], "relaxed_in": "vdW-DF-cx", "starting_structure": "a measured one from the Crystallography Open Database", "before_relaxation": {"space_group": "I-4", "cell": {"a": 4.332, "c": 6.64}, "sites": [["B", "2a", 0, 0, 0], ["P", "2c", 0, 0.5, 0.25], ["O", "8g", 0.138, 0.24, 0.119]]}}, "measured": ["Measured at an unlisted temperature: a = 4.332 Å and c = 6.640 Å (Zeitschrift für Physikalische Chemie, Abteilung B: Chemie der Elementarprozesse, Aufbau der Materie 24, 215, 1934; COD 1010299). Cells that old were often given in kX units, and so may be 0.2% too short. The relaxed volume is 0.8% larger. In the measured cell, the relaxed fractional coordinates put every atom within 0.05 Å of its measured place."], "notes_on_the_results": {"notes": ["Relaxed BPO₄: space group I-4, 6 atoms in the primitive cell, 10.46 Å³ per atom, 2.80 g/cm³", "Neighbours: B has 4 O at 1.47 Å. P has 4 O at 1.54 Å. O has 1 B at 1.47 Å and 1 P at 1.54 Å (B–O–P 130°).", "Formation energy: −2.361 eV per atom, from α-rhombohedral B (space group R-3m), black P (space group Cmce; measured enthalpies start from red P or else from white P, which lies higher) and O₂ molecules.", "Magnetism: no moments survive from a start with parallel spins.", "Band gap (vdW-DF-cx): 7.46 eV, indirect, from the zone-boundary point k = (0.5, 0, 0.5) to Γ. The least direct gap is 7.76 eV, at Γ. Here k is in the reciprocal axes of the conventional cell."]}, "run_times": {"this_calculation": ["VASP, vdW-DF-cx single point, 2 runs (6 atoms): 20 s (75 k-points, spin-polarised, light settings) and 24 s (300 k-points) on 16 vCPUs (Intel Xeon).", "The learned potential PET-OMat, finite-difference Hessian to precondition DFT's relaxation (6 atoms): 12 s on 4 vCPUs (AMD EPYC).", "VASP, vdW-DF-cx relaxation (6 atoms, 75 k-points, 3 steps): 32 s on 16 vCPUs (Intel Xeon).", "VASP, vdW-DF-cx single point with band energies (6 atoms, 144 k-points, bands at 169 k-points): 41 s on 16 vCPUs (Intel Xeon).", "Together these used 32 vCPU-minutes."]}}